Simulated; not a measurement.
{"formula": "KFe2As2", "space_group": "I4/mmm", "property": "magnetic ground state among collinear orders", "method": {"name": "r²SCAN", "program": "dft", "known_error": "On insulators without a U in our tests, it told rightly whether a magnet has a net moment or is an antiferromagnet in 124 of 135, missed measured ordered moments by 0.4 μB on average, and gave an order to 9 of 22 that really have none. Its competing phases and elements may have used one too. Put on one zero, their energies agreed within 0.13 meV per atom in nine of ten, but about one magnetic run in fifty ended in another state."}, "notes": ["The moments are spins alone, and a site's is that within a sphere whose radius is about 0.4 of its atom's shortest bond.", "In square sheets of Fe in tetrahedra, r²SCAN gives moments that are too large, and often a gap. Real crystals with such sheets are mostly metals, with smaller moments or, as in FeSe and LiFeAs, no magnetic order."], "caution": "Some of these results are doubtful; see the notes after them.", "values": {"magnetic_order": "antiferromagnetic", "kind_of_order_is_decided_in_this_method": true, "net_moment_μB_per_formula_unit": 0.0, "site_moments_μB": {"Fe": [2.94, -2.94]}, "list_of_orders": [{"order": "the ground state's order (spins opposed in 3/4 of the Fe–Fe pairs at 2.78 Å and all at 7.01 Å)", "energy_meV_per_magnetic_atom": -373}, {"order": "spins opposed in all of the Fe–Fe pairs at 2.78 Å and all at 7.01 Å", "energy_meV_per_magnetic_atom": -310}, {"order": "spins opposed in all of the Fe–Fe pairs at 2.78 Å and none at 7.01 Å", "energy_meV_per_magnetic_atom": -304}, {"order": "spins opposed in half of the Fe–Fe pairs at 2.78 Å and none at 7.01 Å", "energy_meV_per_magnetic_atom": -271}, {"order": "parallel spins", "energy_meV_per_magnetic_atom": 0}]}, "structure": {"cell": {"a": 3.928, "c": 14.02}, "sites": [["K", "2a", 0, 0, 0], ["Fe", "4d", 0, 0.5, 0.25], ["As", "4e", 0, 0, 0.3516]], "relaxed_in": "r²SCAN", "starting_structure": "a calculated one from the Materials Project"}, "ground_state": {"method": "r²SCAN", "program": "dft", "energy_above_hull_meV_per_atom": 0}, "notes_on_the_results": {"notes": ["By their coarse meshes of k-points, the list's energies can be several meV off.", "Spins are opposed in 3/4 of the Fe–Fe pairs at 2.78 Å and in half at 3.93 Å.", "This is the lowest state found from 31 collinear starts. The list's distances and energies, per Fe, are from rougher runs with fewer k-points, on one structure close to the final one. With the two compared states relaxed and with the full k-points, this state lies 374 meV per Fe below parallel spins. The list leaves out further states, from −262 up.", "A start with parallel spins that is relaxed from this order's structure ends 334 meV per Fe above it. So the larger difference holds a change of structure, and isn't only a coupling of the spins.", "In its magnetic order, a distortion strains the crystal by up to 1.7% and shifts atoms by up to 0.06 Å, which is averaged out in the structure that is given."]}}